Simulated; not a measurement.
{"formula": "Cs2TlAgBr6", "space_group": "Fm-3m", "property": "relaxed structure and ground state", "method": {"name": "BEEF-vdW", "program": "VASP 6.6.1", "in_general": "The crystal is relaxed with density functional theory in VASP, a plane-wave PAW code, using BEEF-vdW, a nonlocal van der Waals functional that was trained on molecules, solids and surfaces, with spin. DFT starts from a learned potential's guess (PET-MAD or PET-OMat) where that lies near the starting structure, and from the starting structure too where the guess goes far. A few collinear magnetic orders are tried wherever a moment survives, and the relaxation keeps the starting symmetry unless such an order lowers it. All this is at 0 K, for perfectly ordered crystals, without zero-point energy, spin–orbit coupling or a Hubbard U. VASP gives the energies, forces and stresses, and our own optimiser moves the atoms and the cell, with the stress corrected for the finite cutoff."}, "values": {"volume_Å3_per_atom": 37.71, "density_g_per_cm3": 4.66, "formation_energy_eV_per_atom": -1.085, "band_gap_eV": 0.0, "magnetic_order": "none"}, "structure": {"cell": {"a": 11.468}, "sites": [["Cs", "8c", 0.25, 0.25, 0.25], ["Tl", "4a", 0, 0, 0], ["Ag", "4b", 0.5, 0.5, 0.5], ["Br", "24e", 0.2518, 0, 0]], "relaxed_in": "BEEF-vdW", "starting_structure": "a calculated one from the Materials Project", "before_relaxation": {"space_group": "Fm-3m", "cell": {"a": 11.148}, "sites": [["Cs", "8c", 0.25, 0.25, 0.25], ["Tl", "4a", 0, 0, 0], ["Ag", "4b", 0.5, 0.5, 0.5], ["Br", "24e", 0.2515, 0, 0]]}}, "notes_on_the_results": {"notes": ["Relaxed Cs₂TlAgBr₆: space group Fm-3m, 10 atoms in the primitive cell, 37.71 Å³ per atom, 4.66 g/cm³", "Neighbours: Cs has 12 Br at 4.05 Å [CsBr₁₂ cuboctahedron]. Tl has 6 Br at 2.89 Å [TlBr₆ octahedron]. Ag has 6 Br at 2.85 Å [AgBr₆ octahedron]. Br has 1 Ag at 2.85 Å, 1 Tl at 2.89 Å (Ag–Br–Tl 180°) and 4 Cs at 4.05 Å.", "Formation energy: −1.085 eV per atom, from bcc Cs (space group Im-3m), hcp Tl (space group P6_3/mmc), fcc Ag (space group Fm-3m) and solid Br₂ (space group Cmce).", "Magnetism: no moments. No lower state came from starting with parallel spins.", "Band gap (BEEF-vdW): none, as the valence and conduction bands overlap, by at least 0.17 eV. The density of states at the Fermi level, averaged over about 0.1 eV, is 0.21 per eV per atom."]}, "run_times": {"this_calculation": ["VASP, BEEF-vdW single point, 3 runs (10 atoms, light settings): from 30 s (16 k-points, spin-polarised) to 2.0 min (4×4×4 k-mesh, spin-polarised) on 16 vCPUs, summing to 3.3 min.", "The learned potential PET-OMat, finite-difference Hessian to precondition DFT's relaxation, 2 runs (10 atoms): 7 to 10 s each on 4 vCPUs (Intel Xeon).", "VASP, BEEF-vdW relaxation, 2 runs (10 atoms): 3.6 min (5×5×5 k-mesh, 3 steps) and 5.7 min (4×4×4 k-mesh, 4 steps) on 16 vCPUs (AMD EPYC).", "VASP, BEEF-vdW single point with band energies (10 atoms, 5×5×5 k-mesh, bands at 102 k-points): 7.2 min on 16 vCPUs (AMD EPYC).", "Together these used 5.3 vCPU-hours."]}}